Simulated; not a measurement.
{"formula": "C10H10Br4Cl2N2O2U", "space_group": "P-1", "property": "effective masses", "method": {"name": "r²SCAN+rVV10 without spin–orbit coupling or phonons, as the bare bands' conductivity masses, averaged over each edge's carriers at 300 K", "program": "The DFT code and BoltzTraP2 26.3.1"}, "notes": ["A carrier's mass is the harmonic mean over directions.", "The distance to the next band is the least at one k-point, among the states within 0.1 eV of the edge.", "A density-of-states mass gives the effective density of states at 300 K, and can lie under the conductivity mass where a band isn't parabolic.", "Values are capped at 50 mₑ. A heavier mass is only rough, and the interpolation's noise can make it far too light.", "In reality an actinide's 5f bands are much changed by spin–orbit coupling and by correlation, which are left out, so the figures for any edge that is made of them are only a rough guide.", "Coordinates of k are in the reciprocal axes of the conventional cell.", "The remaining notes are on the crystal's structure and ground state.", "In a crystal of molecules, the gap in r²SCAN+rVV10 was typically 35 to 45% narrower than by G₀W₀ in our tests.", "With spin–orbit coupling a gap in r²SCAN+rVV10 is usually too narrow, so it needn't be nearer the real one than the gap without."], "caution": "Some of these results are doubtful; see the notes after them.", "structure": {"cell": {"a": 6.937, "b": 8.105, "c": 9.148, "alpha": 89.42, "beta": 73.84, "gamma": 71.41}, "sites": [["N", "2i", 0.4613, 0.7453, 0.2147], ["H", "2i", 0.1167, 0.7486, 0.5524], ["H", "2i", 0.2558, 0.9496, 0.3717], ["H", "2i", 0.3314, 0.4635, 0.9389], ["H", "2i", 0.454, 0.6823, 0.7737], ["H", "2i", 0.4862, 0.1699, 0.8564], ["U", "1a", 0, 0, 0], ["C", "2i", 0.2357, 0.698, 0.4439], ["C", "2i", 0.3104, 0.8095, 0.347], ["C", "2i", 0.3216, 0.5197, 0.3997], ["C", "2i", 0.4537, 0.4261, 0.8304], ["C", "2i", 0.4778, 0.4561, 0.261], ["O", "2i", 0.1929, 0.7986, 0.0125], ["Br", "2i", 0.214, 0.1847, 0.1241], ["Br", "2i", 0.2452, 0.0174, 0.7029], ["Cl", "2i", 0.2424, 0.3744, 0.5186]], "relaxed_in": "r²SCAN+rVV10", "starting_structure": "a measured one from the Crystallography Open Database"}, "values": {"electron_mass_mₑ": "over 50", "electron_masses_by_direction_mₑ": {"at 21° from the normal to the bc plane": "over 50", "at 16° from b": "over 50", "at 7° from the normal to the ab plane": "over 50"}, "electron_density_of_states_mass_mₑ": 27, "effective_density_of_conduction_states_at_300_K_per_cm3": 3.6e+21, "conduction_bottom_at": "zone-boundary point k = (0.5, 0.5, 0)", "distance_to_the_next_conduction_band_eV": 0.13, "hole_mass_mₑ": 12, "hole_masses_by_direction_mₑ": {"at 12° from a": 6.4, "at 17° from [1−1−1]": 19, "at 17° from [01−1]": 28}, "hole_density_of_states_mass_mₑ": 9.9, "effective_density_of_valence_states_at_300_K_per_cm3": 7.8e+20, "valence_top_at": "near k = (0.03, −0.28, 0.26)", "distance_to_the_next_valence_band_eV": 0.01}, "ground_state": {"method": "r²SCAN+rVV10", "program": "dft", "energy_above_hull_meV_per_atom": 193, "magnetic_order": "none"}, "notes_on_the_results": {"notes": ["The conduction band comes within 0.02 eV of its bottom at a point near k = (0.03, −0.28, 0.26) too.", "Electrons, whose edge lies at the zone-boundary point k = (0.5, 0.5, 0): 1500 mₑ at 21° from the normal to the bc plane, 3700 at 16° from b and 9000 at 7° from the normal to the ab plane, with a harmonic mean of 2900. Their band comes within 0.02 eV of that edge at a point near k = (0.03, −0.28, 0.26), where the gap counts as direct. Their density-of-states mass, with all bands and valleys, is 27.4 mₑ. At the edge's own wavevector, the next band lies 0.15 eV higher. Among the states within 0.1 eV of the edge, that vertical distance falls to about 0.13 eV.", "HSE06 puts the conduction bottom at zone-boundary point k = (0, 0, 0.5), so the electrons' masses may differ from these.", "HSE06 puts the valence top at zone-boundary point k = (0.5, 0, 0.5), so the holes' masses may differ from these."], "on_the_method": {"known_error": "We have no test on crystals of molecules or on bands as narrow as its electrons' and holes', whose masses depend strongly on the functional, and whose real carriers often hop as small polarons."}}, "run_times": {"this_property": ["r²SCAN+rVV10 single point with band energies, 6 runs (31 atoms, 24 k-points): from 11 s (bands at 1 k-point) to 64 s (bands at 320 k-points) on 16 vCPUs (Intel Xeon), summing to 3.1 min.", "BoltzTraP2, band interpolation and Boltzmann transport (31 atoms, 11 bands, 331 irreducible k-points): 6 s on 4 vCPUs (AMD EPYC).", "Together these used 51 vCPU-minutes."]}}